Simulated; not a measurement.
{"formula": "Si2(CN2)N2", "space_group": "Aea2", "property": "surface energy and band edges", "of": {"face": "(0 1 1)", "terminations": ["Si, with N at 0.39 Å beneath it as cut", "Si, with N at 0.28 Å beneath it as cut"]}, "method": {"name": "r²SCAN on a slab, with HSE06 for the band edges that are marked so", "program": "dft", "known_error": "We haven't tested such a face's values against measurement."}, "notes": ["The surface stress is rough: in our test on one face of a metal, it went from 0.8 to 1.9 N/m with the mesh and the thickness.", "The cut breaks 7.4 Si–N (1.72 to 1.73 Å) bonds per nm², for the two new faces together.", "The slab's two sides differ, so its energy and stress are their means, and any pair of numbers is in the order of the terminations.", "The slab is bare and stoichiometric. A learned potential (PET-OMat) chose its cut and starting positions, from which r²SCAN relaxed it, with its middle held. A reconstruction may have been missed.", "The remaining notes are on the crystal's structure and ground state.", "The gap in r²SCAN is typically 20 to 30% too narrow, by our tests."], "caution": "Some of these results are doubtful; see the notes after them.", "values": {"mean_surface_energy_J_per_m2": 1.81, "ionisation_energy_eV": null, "electron_affinity_eV": null, "mean_tensile_surface_stress_averaged_over_directions_N_per_m": -0.7, "outer_atoms_move_out_from_slab_middle_A": [{"Si": -0.6}, {"Si": -0.63}]}, "structure": {"cell": {"a": 5.469, "b": 13.925, "c": 4.85}, "sites": [["Si", "8b", 0.0971, 0.2023, 0], ["C", "4a", 0, 0, 0.0488], ["N", "8b", 0.0289, 0.0856, 0.0552], ["N", "8b", 0.1257, 0.2281, 0.6544]], "relaxed_in": "r²SCAN", "starting_structure": "a calculated one from the Materials Project", "slab": {"atoms": 70, "thickness_A": 22.9, "surface_cell": {"a": 5.47, "b": 7.37, "gamma": 90.0}}}, "ground_state": {"method": "r²SCAN", "program": "dft", "energy_above_hull_meV_per_atom": 85, "magnetic_order": "none"}, "notes_on_the_results": {"notes": ["Once relaxed, the slab seems to have an electric field inside, which tilts its levels from one face to the other. So its levels are unreliable, and aren't given as values.", "Relaxing forms new Si–N bonds of 1.76 Å in place of severed ones.", "It moves N atoms by up to 1.4 Å, so the values are of a face that has rearranged, and may no longer end as it was cut.", "The slab has no gap, because its faces have states of their own or charge passes between them. Moments or a larger reconstruction could open a gap and lower the energy.", "The surface stress isn't converged with thickness: a thinner slab gives -0.3 N/m."]}, "run_times": {"this_property": ["The learned potential PET-OMat, first guess at the structure, which DFT may not use (14 atoms): 17 s on 4 vCPUs (AMD EPYC).", "The learned potential PET-OMat, screening and relaxations of candidate slabs, 4 runs (at most 128 atoms): from 2.5 min (1 face) to 9.6 min (13 faces) on 16 vCPUs, summing to 19 min.", "r²SCAN relaxation in a fixed cell, 7 runs (cell with vacuum): from 31 s (28 atoms, 12 k-points, 6 steps) to 21 min (70 atoms, 35 k-points, 15 steps) on 16 vCPUs, summing to 44 min.", "r²SCAN single point, 6 runs: from 7 s (14 atoms, 63 k-points) to 20 s (28 atoms, 6 k-points, cell with vacuum) on 4 vCPUs, summing to 76 s.", "r²SCAN single point, 12 runs: from 16 s (42 atoms, 12 k-points, cell with vacuum) to 5.4 min (70 atoms, 64 k-points, cell with vacuum) on 16 vCPUs, summing to 19 min.", "r²SCAN single point with band energies, 2 runs (cell with vacuum): 57 s (42 atoms, 15 k-points, bands at 29 k-points) and 5.6 min (98 atoms, 10 k-points, bands at 18 k-points) on 16 vCPUs (AMD EPYC).", "r²SCAN single point with band energies (14 atoms, 36 k-points, bands at 1 k-point): 3 s on 4 vCPUs (AMD EPYC).", "HSE06 single point with band energies (14 atoms, 36 k-points, bands at 2 k-points): 41 s on 16 vCPUs (Intel Xeon).", "HSE06 single point, 2 runs (cell with vacuum): 90 s (28 atoms, 6 k-points) and 11 min (42 atoms, 12 k-points) on 16 vCPUs (AMD EPYC).", "Together these used 27 vCPU-hours.", "These runs were for 4 cuts of its faces together."]}}